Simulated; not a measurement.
{"formula": "WIrB4", "space_group": "P-6m2", "property": "optical response and colour of a metal", "method": {"name": "r²SCAN", "program": "dft", "known_error": "In our tests on 21 metals, its reflectance near 633 nm missed the measured one by 4 percentage points in the median, but by 19 to 28 in copper, TiN and AuAl₂, and in an earlier test by 38 in VN."}, "notes": ["The spectrum is that of independent particles, without local fields or spin–orbit coupling. The free electrons' damping isn't calculated, but taken as 0.1 eV. The transitions between bands are smeared by 0.1 eV, and their lifetimes, which would smooth peaks and dips, are left out.", "A reflectance is a flat surface's at normal incidence, and the colour is that of its mirror reflection in daylight. They and ε are means over polarisations. The film is free-standing and has that mean ε, and the sunlight is AM1.5G. The sphere is far smaller than the wavelength, and a value for a range is a mean over photon energy. The dip is the lowest clear local minimum from 390 to 750 nm, and its place is only rough.", "The lowest plasmon is taken as the first energy at which ε₁ rises through zero with an ε₂ under 2, or under 5 if that zero is sharp."], "structure": {"cell": {"a": 2.954, "c": 7.444}, "sites": [["W", "1a", 0, 0, 0], ["Ir", "1d", "1/3", "2/3", 0.5], ["B", "2g", 0, 0, 0.2965], ["B", "2h", "1/3", "2/3", 0.2052]], "relaxed_in": "r²SCAN", "starting_structure": "a calculated one, made by putting other elements into a structure from the Materials Project or the Crystallography Open Database and relaxing it with the learned potential PET-OMat"}, "values": {"unscreened_plasma_energy_of_free_electrons_eV": 4.82, "least_unscreened_plasma_energy_over_polarisations_eV": 3.61, "polarisation_of_plasmon_and_onset": "along c", "lowest_plasmon_eV": null, "interband_onset_eV": null, "reflectance_percent": {"450 nm": 43, "550 nm": 40, "633 nm": 35, "650 nm": 35}, "permittivity_at_633_nm": {"ε1": 8.2, "ε2": 9.7}, "dip_in_reflectance": {"wavelength_nm": 630, "reflectance_percent": 35}, "interband_ε2": {"0.5 eV": 36, "0.75 eV": 34, "1 eV": 25, "1.25 eV": 15, "1.5 eV": 12, "2 eV": 9.4, "3 eV": 15, "5 eV": 12}, "colour_CIELAB": {"L*": 69, "a*": -5, "b*": -5, "C*": 7}, "sunlight_absorbed_by_an_opaque_piece_percent": 52, "daylight_through_a_10_nm_film_percent": 30, "width_of_hyperbolic_range_eV": 0.0, "absorption_of_a_small_sphere_in_water_um2_per_um3": {"400 to 700 nm": 9.9, "700 to 1350 nm": 7.6}, "mean_interband_ε2_from_800_to_2500_nm": 25}, "ground_state": {"method": "r²SCAN", "program": "dft", "energy_above_hull_meV_per_atom": 59, "magnetic_order": "none"}, "notes_on_the_results": {"notes": ["The free electrons' plasma energy is 4.82 eV (3.6 across c and 6.6 along c). The plasmon is given for light polarised along c, where the crystal conducts best. That polarisation's ε₁ first rises through zero at 1.59 eV, but with an ε₂ of 10 that is too damped to count as a plasmon. That polarisation has no plasmon up to 24 eV.", "Up to 8 eV, the mean ε₂ of the transitions between bands has local peaks of 40 at 0.6 eV and 21 at 2.5 eV. For light polarised along c, the ε₂ of the transitions between bands is already over 1 at 0.3 eV, the lowest energy that is looked at, so no onset is given.", "At 633 nm, depending on the polarisation, it reflects 32% across c and 42% along c, a contrast of 10 points.", "Between 0.5 and 5 eV, a small sphere of it in water absorbs with its most prominent peak at 1.56 eV, where its cross-section for each volume is 13 μm² per μm³ and ε is −1.6 + 9.7i for the polarisation that absorbs most. By 5 eV that cross-section has risen further, to 35. The sphere's plasmon needs ε₁ near −3.5 and a small ε₂.", "From 3.04 eV to 6.45 eV, ε₁ is negative for one polarisation and positive for another, and that is the widest of several such stretches. But to count as hyperbolic it has to be larger in size than ε₂ in both, and no such range is 0.05 eV wide. Within that stretch it comes nearest at 5.44 eV, where ε is 5.3 + 10i across c and −6.2 + 10i along c."]}, "run_times": {"this_property": ["r²SCAN single point with independent-particle optics (6 atoms, 1,350 k-points, 53 bands, k·p interpolation between the k-points): 35 s on 4 vCPUs (AMD EPYC)."]}}